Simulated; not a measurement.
{"title": "On bare α-Al₂O₃(0001), one Al atom takes 1 CF₃COO", "sort": "removal by an acid", "process": "A model of a step in thermal atomic layer etching. Materials and reagents are varied systematically, so this pair needn't be a known or workable etch.", "surface": "bare α-Al₂O₃(0001). The reacting atom is one of the top Al atoms, chosen for its low coordination. It starts with 3 O as neighbours.", "notation": "Each energy is that of its equation's right side less the left, so it's negative where energy is released. What isn't in square brackets is a gas.", "series": [{"series": "On oxides, a metal atom takes 1 CF₃COO", "what_changes": "the surface", "here": "bare α-Al₂O₃(0001)"}, {"series": "On bare α-Al₂O₃(0001), one Al atom takes 1 of an anionic ligand", "what_changes": "the ligand", "here": "CF₃COO"}, {"series": "On bare α-Al₂O₃(0001), one Al atom takes one CF₃COO after another", "what_changes": "their number", "here": 1}], "method": {"slab": "The slab was cut from the bulk crystal, with 4 Al–O₃–Al layers, of which the lowest is held. Its back is bare and relaxed. For this record DFT relaxed all but the 35 held atoms of the slab's 140 (Al₅₆O₈₄), in a periodic cell of 12.58 by 12.58 Å at 120° (1.37 nm²) that is 27.5 Å high.", "dft": "Plane-wave PAW DFT in our DFT code, with a cutoff of 570 eV (around which the plane waves fade out), the Γ point alone, Gaussian smearing of 0.02 eV and a dipole correction. Each gas is one molecule in a box, at the same cutoff. Structures were converged on r²SCAN+rVV10's own forces, to 0.03 eV/Å unless a doubt says otherwise, by our optimiser, in which a learned potential only chooses the next point. Each energy is then a single point with a search for lower electronic states, magnetic ones included. The values in HSE06-D3(BJ), rev-vdW-DF2, RPBE and ωB97M-V are such single points on r²SCAN+rVV10's structures, and not those methods' own minima or saddles. RPBE has no dispersion term, so can put a state that dispersion binds, as it does a large adsorbed molecule, far too high.", "search": "Each changed surface was searched with the potential PET-MAD-S 1.6, learned from r²SCAN without spin, with D3(BJ) added, in 480 relaxations from random starts, short hot dynamics, ligands placed anew, hops of anions and hops of protons. Only forms in which every ligand is whole and bonded to the reacting atom, and no other metal atom has moved by over 1.6 Å, were counted. Those counts include a deeper search, from new starts and with more moves of anions, for the surface with 1 CF₃COO on its Al atom and 1 H on its O atoms. Molecules' shapes and spins were searched with the learned potential OrbMol-v2. DFT relaxed the lowest one or few of each, and its own lowest is given. A lower form may exist."}, "known_errors": ["This sort missed our check against whether acetylacetone etches oxide powders continuously, a little or not at all, which tests only an order. Over 9 cases, the energy of an atom's whole removal from one flat face in r²SCAN+rVV10 put 7 of 20 like pairs (35%) in the measured order, where the mark was 75% and chance gives 50%. So these energies alone don't tell which oxides an acid etches. No other acid was tested. Split afterwards, 4 of 6 pairs of one valence were right, but only 3 of the other 14. The likely reason is that these energies lack the entropy of the gas that is used up, and so favour a metal that takes more ligands.", "A search with twice the effort and another seed led DFT to a form of one of the changed surfaces over 0.1 eV lower in 11 of 46 repeated cases (by up to 1.33 eV). Those repeats were made without any deeper search. On halides, slabs with 1.5 to 2.1 times the atoms changed 12 cases' energies by 0.076 eV on average (2.1% of their mean size), and by at most 0.22. VASP, on the same structures and where it found the same total moments, changed 26 cases' energies by 0.035 eV on average (1.3% of their mean size), and by at most 0.18. A finer k-mesh changed 24 cases' energies by 0.007 eV on average (0.2% of their mean size), and by at most 0.08.", "With two or more ligands on the atom, one search alone can miss a far lower form. ", "Molecules and crystals passed our check of the changes between like cases, against measured or tabulated enthalpies, which include the vibrations that these energies lack. r²SCAN+rVV10's mean errors, with their shares of the enthalpies' mean size, were 0.17 eV (5%) for 19 sublimations of halides, 0.10 eV (9%) for 13 gaseous dimers and adducts, 0.31 eV (33%) for 9 gas reactions that each exchange two to four F for Cl (half of it from InF₃ alone) and 0.33 eV (35%) for 4 reactions that form gaseous acetylacetonates. In the first two groups its values mostly lie above the enthalpies. On r²SCAN+rVV10's structures the four shares were 4, 8, 50 and 52% in HSE06-D3(BJ); 11, 10, 39 and 46% in rev-vdW-DF2; 43, 42, 41 and 53% in RPBE; 4, 5, 35 and 24% in ωB97M-V.", "Energies are electronic ones, extrapolated to no smearing, with no zero-point, thermal or entropy terms and no spin–orbit coupling. They hold for this slab and coverage, and the slab's size wasn't varied for this case.", "These are differences between minima. No barrier was calculated, nor any decomposition of the ligands, and each gas is the one written molecule, though some would condense or form larger ones."], "values": [{"quantity": "energy to take up the last ligand from its acid", "definition": "[the starting surface] + CF₃COOH → [the surface with 1 CF₃COO on its Al atom and 1 H on its O atoms]", "eV": {"r²SCAN+rVV10": -2.65, "HSE06-D3(BJ)": -2.5, "rev-vdW-DF2": -2.33, "RPBE": -1.42, "ωB97M-V": -2.53}, "agreement": "The 4 methods with dispersion agree on the sign, and span 0.32 eV, or 12% of r²SCAN+rVV10's value. RPBE, without dispersion, has the same sign as r²SCAN+rVV10."}], "states": {"about": "All of these are r²SCAN+rVV10's, unless a key names another method. An atom's number is its place in the cell, and a bonded neighbour is any atom within about 1.3 times the sum of the covalent radii. A slab's gap and edges are those of the whole thin slab at its k-points, surface states and underside included, so they aren't the material's own. The dipole is the whole cell's, and is positive where its positive end is on top. Numbers differ from state to state. Positions are those of the reacting atom, its ligands and their bonded neighbours, or of the atoms around a vacancy, with the vacuum along +z.", "each": [{"state": "the starting surface", "formula": "Al₅₆O₈₄", "bonded_neighbours_Å": {"Al139": "O130 1.69, O126 1.69, O118 1.69"}, "bonds_that_tie_it_to_the_surface_Å": {"Al139": [1.69, 1.69, 1.69]}, "bader_charges_e": {"Al139": 2.55}, "gap_eV": {"r²SCAN+rVV10": 5.37, "HSE06-D3(BJ)": 6.18}, "band_edges_from_the_vacuum_eV": {"r²SCAN+rVV10": {"highest_filled": -6.65, "lowest_empty": -1.28}, "HSE06-D3(BJ)": {"highest_filled": -7.37, "lowest_empty": -1.19}}, "dipole_e_Å": 0.01, "positions_Å": "O118 10.56 3.56 12.62; O126 8.71 5.81 12.62; O130 7.69 3.08 12.62; Al139 8.98 4.15 12.76"}, {"state": "the surface with 1 CF₃COO on its Al atom and 1 H on its O atoms", "formula": "Al₅₆C₂HO₈₆F₃", "other_starts_relaxed_by_dft_lie_higher_by_eV": [0.09, 0.11, 0.14], "bonded_neighbours_Å": {"Al139": "O130 1.72, O118 1.74, O126 1.75, O141 1.84", "H148": "O133 0.99"}, "bonds_that_tie_it_to_the_surface_Å": {"Al139": [1.72, 1.74, 1.75]}, "ligands'_bonds_to_metal_atoms_Å": ["CF₃COO: O141–Al139 1.84, F146–Al140 2.01"], "rise_from_its_starting_place_Å": 0.41, "bader_charges_e": {"Al139": 2.59, "O141": -1.36, "O147": -1.22, "sum over the ligands": -0.9}, "gap_eV": {"r²SCAN+rVV10": 4.48, "HSE06-D3(BJ)": 5.78}, "band_edges_from_the_vacuum_eV": {"r²SCAN+rVV10": {"highest_filled": -6.82, "lowest_empty": -2.35}, "HSE06-D3(BJ)": {"highest_filled": -7.63, "lowest_empty": -1.85}}, "dipole_e_Å": -0.27, "positions_Å": "O118 10.50 3.59 12.64; O126 8.75 5.78 12.52; O130 7.72 3.11 12.62; O133 11.33 6.23 12.63; Al139 8.95 4.18 13.17; Al140 8.10 8.77 13.03; O141 8.81 4.75 14.91; C142 9.19 5.95 15.14; C143 8.05 6.91 15.63; F144 6.83 6.52 15.38; F145 8.18 7.22 16.90; F146 8.19 8.19 14.96; O147 10.29 6.45 15.06; H148 11.04 6.29 13.58"}, {"state": "CF₃COOH", "formula": "C₂HO₂F₃", "bonded_neighbours_Å": {"H1": "O2 0.97"}, "bader_charges_e": {"H1": 0.61, "O8": -1.18}}]}, "run_times": ["r²SCAN+rVV10 relaxation in our DFT code, with the learned potential PET-MAD choosing the steps, 5 runs (140 to 148 atoms): 36 to 108 s each on 16 vCPUs (AMD EPYC, Intel Xeon).", "r²SCAN+rVV10 single point in our DFT code, with a search for lower electronic states, 5 runs (140 to 148 atoms): 47 to 148 s each on 16 vCPUs (AMD EPYC, Intel Xeon).", "search for low forms with the learned potential PET-MAD and D3(BJ), 4 runs (142 to 148 atoms): 1,704 to 5,005 s each on 16 vCPUs (AMD EPYC, Intel Xeon).", "search for low forms with the learned potential PET-MAD and D3(BJ) (140 atoms): 2,277 s on 32 vCPUs (Intel Xeon).", "rev-vdW-DF2 single point in our DFT code, with a search for lower electronic states, 2 runs (140 to 148 atoms): 32 to 102 s each on 16 vCPUs (AMD EPYC, AMD EPYC 9755).", "RPBE single point in our DFT code, with a search for lower electronic states, 2 runs (140 to 148 atoms): 20 to 35 s each on 16 vCPUs (AMD EPYC, Intel Xeon).", "HSE06-D3(BJ) single point in our DFT code, with a search for lower electronic states (140 atoms): 16 s on one H200.", "ωB97M-V single point in our DFT code, with a search for lower electronic states (140 atoms): 20 s on one H200.", "HSE06-D3(BJ) single point in our DFT code, with a search for lower electronic states (148 atoms): 442 s on 16 vCPUs (Intel Xeon).", "ωB97M-V single point in our DFT code, with a search for lower electronic states (148 atoms): 1,339 s on 16 vCPUs (AMD EPYC 9755).", "search for a molecule's low forms with the learned potential OrbMol-v2 (8 atoms): 22 s on 8 vCPUs (AMD EPYC).", "r²SCAN+rVV10 relaxation of a molecule in our DFT code, with the learned potential OrbMol-v2 choosing the steps (8 atoms): 20 s on 16 vCPUs (AMD EPYC).", "r²SCAN+rVV10 single point of a molecule in our DFT code, with a search for lower electronic states (8 atoms): 38 s on 8 vCPUs (AMD EPYC).", "rev-vdW-DF2 single point of a molecule in our DFT code, with a search for lower electronic states (8 atoms): 27 s on 8 vCPUs (AMD EPYC).", "RPBE single point of a molecule in our DFT code, with a search for lower electronic states (8 atoms): 14 s on 8 vCPUs (AMD EPYC).", "HSE06-D3(BJ) single point of a molecule in our DFT code, with a search for lower electronic states (8 atoms): 15 s on one H200.", "ωB97M-V single point of a molecule in our DFT code, with a search for lower electronic states (8 atoms): 19 s on one H200."]}